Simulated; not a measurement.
{"formula": "CoAl2", "space_group": "P-62m", "property": "electric field gradients and quadrupole couplings", "method": {"name": "r²SCAN", "program": "dft", "known_error": "In our tests on 74 crystals, 83 quadrupole couplings of various elements lay typically 10% from the measured ones, and within 25% four times in five, though small ones can be far off."}, "notes": ["The gradients are for atoms at rest. Vzz is the tensor's principal value of largest size. A coupling is the size of eQVzz/h, for the isotope's tabulated quadrupole moment Q (Stone, IAEA, INDC(NDS)-0833, 2021). A site's number counts its element's sites in the structure's order.", "The remaining notes are on the crystal's structure and ground state.", "r²SCAN puts the magnetic metals Cr, Fe and Co too low in energy beside many of their compounds, so one that has been made can seem unstable, most of all where that element is among its competing phases."], "caution": "Some of these results are doubtful; see the notes after them.", "structure": {"cell": {"a": 6.863, "c": 2.813}, "sites": [["Co", "1a", 0, 0, 0], ["Co", "2d", "1/3", "2/3", 0.5], ["Al", "3f", 0.3782, 0, 0], ["Al", "3g", 0.7196, 0, 0.5]], "relaxed_in": "r²SCAN", "starting_structure": "a calculated one from the Alexandria database"}, "values": {"sites": {"Co1": {"Vzz_1e21_V_per_m2": 6.36, "asymmetry": 0.0, "isotope": "59Co", "quadrupole_coupling_size_MHz": 64.6, "highest_NQR_line_MHz": 13.8}, "Co2": {"Vzz_1e21_V_per_m2": 2.18, "asymmetry": 0.0, "isotope": "59Co", "quadrupole_coupling_size_MHz": 22.2, "highest_NQR_line_MHz": 4.75}, "Al1": {"Vzz_1e21_V_per_m2": 0.91, "asymmetry": 0.68, "Vzz_axis": "along c (towards a neighbouring Al)", "isotope": "27Al", "quadrupole_coupling_size_MHz": 3.24, "highest_NQR_line_MHz": 0.903}, "Al2": {"Vzz_1e21_V_per_m2": -1.78, "asymmetry": 0.51, "Vzz_axis": "at right angles to c", "isotope": "27Al", "quadrupole_coupling_size_MHz": 6.29, "highest_NQR_line_MHz": 1.8}}}, "ground_state": {"method": "r²SCAN", "program": "dft", "energy_above_hull_meV_per_atom": 106, "magnetic_order": "none"}, "notes_on_the_results": {"notes": ["By Löwdin's projections, Al1's p orbital along the axis of Vzz holds 0.72 electrons, and the two across it 0.79 each on average; Al2's p orbital along the axis of Vzz holds 0.82 electrons, and the two across it 0.71 each on average. These counts move charge from anions to cations, so they compare only between sites with like neighbours, and to about 0.03 electron. In our tests an imbalance of under 0.2 electron followed the gradient poorly.", "At Co1 and Co2, a coarser mesh of k-points may change the gradient by up to a quarter, or by 0.04 × 10²¹ V/m² where it is small.", "The remaining notes are on the crystal's structure and ground state.", "Another structure of this formula, one from Alexandria in space group Fd-3m, lies 60 meV per atom below the crystal."]}, "run_times": {"this_property": ["r²SCAN single point with electric field gradients (9 atoms, 4,176 k-points): 11 s on 16 vCPUs (AMD EPYC).", "r²SCAN single point with electric field gradients (9 atoms, 2,300 k-points): 66 s on 4 vCPUs (Intel Xeon).", "r²SCAN single point (9 atoms, 882 k-points): 47 s on 4 vCPUs (Intel Xeon).", "Together these used 10 vCPU-minutes."]}}